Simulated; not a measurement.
{"formula": "La3RuAg", "space_group": "P-1", "property": "relaxed structure and formation energy", "method": {"name": "r²SCAN", "program": "dft", "known_error": "On alloys and other crystals with few anions or none in our tests, it missed measured formation enthalpies by 0.05 eV per atom and volumes by 1.5% on average. Its competing phases and elements may have used any of our builds. Put on one zero, their energies agreed within 0.13 meV per atom in nine of ten, but about one magnetic run in fifty ended in another state."}, "notes": ["A learned potential took the relaxation's first steps, and DFT finished it. No distortion of lower symmetry was looked for, except any that an order of spins or orbitals brings, so the crystal may be unstable against one.", "The hull is built from a list of measured and predicted phases of these elements, in the same method. Most of those were relaxed by a learned potential and then loosely by DFT, which in a few left the potential's cell as it was.", "In our tests the cohesive energies of 22 transition metals missed by 0.4 eV per atom on average, and a compound carries its elements' errors in proportion.", "The states at the Fermi level are averaged over about 0.1 eV.", "A label such as La1 counts that element's sites, in the structure's order.", "The formation energy is relative to double hcp La, hcp Ru and fcc Ag."], "values": {"formation_energy_eV_per_atom": -0.275, "energy_above_hull_meV_per_atom": 39, "cohesive_energy_eV_per_atom": 4.47, "band_gap_eV": 0.0, "states_at_fermi_level_per_eV_per_atom": 0.76, "unenhanced_sommerfeld_coefficient_mJ_per_K2_per_mol_of_atoms": 1.79, "density_g_per_cm3": 7.1, "volume_Å3_per_atom": 29.27, "magnetic_order": "none", "dimensions_of_bonding": 3, "is_polar": false, "nearest_neighbours_Å": {"La–Ru": 2.61, "Ag–Ag": 2.88}, "neighbours": {"La1": "3 Ru (1 at 2.86, 1 at 3.04 and 1 at 3.07 Å), 2 Ag at 3.23 and 3.34 Å and 7 La at 3.68 to 3.90 Å", "La2": "2 Ru at 2.61 and 3.58 Å, 3 Ag (1 at 3.33 and 2 at 3.35 Å) and 6 La at 3.56 to 3.91 Å", "La3": "2 Ru at 2.76 and 2.91 Å (97° apart), 3 Ag (1 at 3.53, 1 at 3.56 and 1 at 3.75 Å) and 7 La at 3.56 to 3.91 Å", "Ru": "7 La (6 at 2.61 to 3.07 and 1 at 3.58 Å) and 1 Ru at 2.99 Å", "Ag": "1 Ag at 2.88 Å and 7 La at 3.23 to 3.56 Å"}, "lowest_mixture_of_other_formulas": [{"formula": "La2Ru", "space_group": "Pnma", "share_of_atoms": 0.6, "formation_energy_eV_per_atom": -0.319, "structure_is_from": "OQMD"}, {"formula": "LaAg", "space_group": "Pnma", "share_of_atoms": 0.4, "formation_energy_eV_per_atom": -0.268, "structure_is_by_analogy": true}], "energy_above_that_mixture_meV_per_atom": 24}, "structure": {"cell": {"a": 5.935, "b": 6.851, "c": 8.642, "alpha": 66.49, "beta": 76.38, "gamma": 65.73}, "sites": [["La", "2i", 0.0581, 0.1511, 0.1264], ["La", "2i", 0.3522, 0.1941, 0.676], ["La", "2i", 0.3949, 0.4638, 0.2284], ["Ru", "2i", 0.4148, 0.8492, 0.9602], ["Ag", "2i", 0.105, 0.763, 0.515]], "relaxed_in": "r²SCAN", "before_relaxation": {"source": "a calculated one from the Alexandria database", "space_group": "P-1", "cell": {"a": 5.938, "b": 6.85, "c": 8.619, "alpha": 67.79, "beta": 76.69, "gamma": 65.35}, "sites": [["La", "2i", 0.0519, 0.1535, 0.1262], ["La", "2i", 0.3571, 0.1912, 0.6756], ["La", "2i", 0.3857, 0.4657, 0.2294], ["Ru", "2i", 0.4191, 0.8441, 0.9637], ["Ag", "2i", 0.1053, 0.7588, 0.5136]]}}, "notes_on_the_results": {"notes": ["The crystal lies 39 meV per atom above another structure of this formula, one from Alexandria in space group Pnma. That structure has a formation energy of −0.314 eV per atom and 29.4 Å³ per atom, and is listed with 20 atoms in its primitive cell. On its own mesh of k-points, that structure's gap is zero in r²SCAN.", "No lower state came from starting with parallel or opposed spins."]}, "run_times": {"relaxation_and_ground_state": ["The learned potential PET-MAD, first guess at the structure, which DFT may not use (10 atoms): 9 s on 4 vCPUs (AMD EPYC).", "r²SCAN single point (10 atoms, 48 k-points, spin-polarised): 56 s on 4 vCPUs (AMD EPYC).", "r²SCAN single point, 12 runs (10 atoms): from 15 s to 1.7 min (both of those: 120 k-points, spin-polarised, light settings) on 16 vCPUs, summing to 6.5 min.", "r²SCAN relaxation (10 atoms, 160 k-points, 8 steps): 45 s on 16 vCPUs (AMD EPYC).", "r²SCAN single point with band energies (10 atoms, 168 k-points, bands at 434 k-points): 40 s on 16 vCPUs (AMD EPYC).", "Together these used 2.2 vCPU-hours."]}}